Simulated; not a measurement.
{"formula": "CaRu2GaP", "space_group": "I4mm", "property": "electric field gradients and quadrupole couplings", "method": {"name": "r²SCAN", "program": "dft", "known_error": "In our tests on 74 crystals, 83 quadrupole couplings of various elements lay typically 10% from the measured ones, and within 25% four times in five, though small ones can be far off."}, "notes": ["The gradients are for atoms at rest. Vzz is the tensor's principal value of largest size. A coupling is the size of eQVzz/h, for the isotope's tabulated quadrupole moment Q (Stone, IAEA, INDC(NDS)-0833, 2021)."], "caution": "Some of these results are doubtful; see the notes after them.", "structure": {"cell": {"a": 4.195, "c": 9.677}, "sites": [["Ca", "2a", 0, 0, 0], ["Ru", "4b", 0, 0.5, 0.2452], ["Ga", "2a", 0, 0, 0.3794], ["P", "2a", 0, 0, 0.6489]], "relaxed_in": "r²SCAN", "starting_structure": "a guess, made by putting other elements into another crystal's structure, and relaxing or resizing it with learned potentials"}, "values": {"sites": {"Ca": {"Vzz_1e21_V_per_m2": -3.55, "asymmetry": 0.0, "isotope": "43Ca", "quadrupole_coupling_size_MHz": 3.5, "highest_NQR_line_MHz": 0.749}, "Ru": {"Vzz_1e21_V_per_m2": 8.88, "asymmetry": 0.22, "isotope": "101Ru", "quadrupole_coupling_size_MHz": 98.8, "highest_NQR_line_MHz": 29.4}, "Ga": {"Vzz_1e21_V_per_m2": 5.63, "asymmetry": 0.0, "Vzz_axis": "along c (towards a neighbouring P)", "isotope": "69Ga", "quadrupole_coupling_size_MHz": 23.3, "highest_NQR_line_MHz": 11.6}, "P": {"Vzz_1e21_V_per_m2": 3.52, "asymmetry": 0.0}}}, "ground_state": {"method": "r²SCAN", "program": "dft", "energy_above_hull_meV_per_atom": 0, "magnetic_order": "none"}, "notes_on_the_results": {"notes": ["By Löwdin's projections, Ga's p orbital along the axis of Vzz holds 0.73 electrons, and the two across it 0.81 each on average. These counts move charge from anions to cations, so they compare only between sites with like neighbours, and to about 0.03 electron. In our tests an imbalance of under 0.2 electron followed the gradient poorly.", "At Ca, Ru and P, a coarser mesh of k-points may change the gradient by up to a quarter, or by 0.04 × 10²¹ V/m² where it is small."]}, "run_times": {"this_property": ["r²SCAN single point with electric field gradients, 2 runs (5 atoms): 19 s (2,025 k-points) and 46 s (4,800 k-points) on 4 vCPUs (AMD EPYC).", "r²SCAN single point (5 atoms, 1,125 k-points): 16 s on 4 vCPUs (AMD EPYC).", "Together these used 5.4 vCPU-minutes."]}}